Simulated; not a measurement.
{"property": "capture of carriers at a defect's level", "host": "zinc-blende AlAs", "formula": "AlAs", "space_group": "F-43m", "defect": "Ti on a site of Al", "symbol": "Ti_Al", "level": "(+1/0)", "series": ["Capture at the levels of Ti_Al in zinc-blende AlAs", "Capture at the (+1/0) level of Ti_Al in zinc-blende AlAs, alone and with a neighbouring defect", "Capture at the (+1/0) level of defects on a site of Al in zinc-blende AlAs", "Capture at the (+1/0) level of Ti on a cation's site, in several hosts"], "method": "Every value is calculated by DFT, and not measured, in our plane-wave PAW DFT code. Each is under its method's name: the screened hybrid HSE06; DD-r²SCAN, which is r²SCAN with a share of 1/ε∞ = 0.121 of unscreened exact exchange; the middle-range hybrid HISS; or plain r²SCAN, whose gap is too narrow. The cell has 216 sites, on r²SCAN's lattice, with a shifted 2×2×2 k-mesh and smooth cutoffs centred on 330 eV (HSE06 and HISS) and 360 eV (DD-r²SCAN and r²SCAN). The defect's runs and the band edges take large frozen cores for As. Each charge's start came from a search of many sites, shapes and spins in r²SCAN and HSE06. HSE06 relaxed those starts. To find two states that a downhill path joins, one charge's structure is then given the other charge and relaxed. Each method relaxed both states at those spins, and followed each along the line through the minima, with closed shells kept unpolarised. Lower electronic states were searched for at both minima's structures, and not at the other points. The points take a looser SCF tolerance than the default, which moved a test's energy by under 0.2 meV. Where the carrier leaves its orbital on the defect, the difference of the two curves is extended as a straight line. Levels have Kumagai and Oba's correction (Phys. Rev. B 89, 195205), and count from that method's own band edges. The ions beyond the cell are added, as a second vibration that a point charge displaces, to the relaxation energies, Huang–Rhys factors, light, barriers and cross-sections. Cross-sections follow Alkauskas, Yan and Van de Walle (Phys. Rev. B 90, 075202), on each method's anharmonic curves. All take HSE06's electron–phonon coupling with the bands within 26 meV of the edge, uncorrected for the cell's charge, and a point charge's Sommerfeld factor at HSE06's harmonic mean mass. That analysis is by our own code. There is no spin–orbit coupling, dispersion term, vibrational entropy or narrowing of the gap by vibrations.", "lab_check": {"result": "This kind missed most of the marks that were set before it was compared with measurements. Only its levels passed. The figures are HSE06's, mostly for Si, Ge and GaN, and no gate oxide or silicon nitride was checked.", "levels": "Passed in HSE06 and DD-r²SCAN, and missed in the other two. 55 of 57 were found, and missed by 0.13 eV on average (10% of the gap), and by up to 0.67. DD-r²SCAN's missed by 0.13, HISS's by 0.18 and r²SCAN's by 0.28. Differences within a host missed by 0.14 eV, which is 90% of their mean size, though those over 0.2 eV had the right sign in 93% of pairs. The only three in oxides (Ga₂O₃ and ZnO) were all about 0.4 eV too shallow (34 to 71% of their depth). HSE06's gaps of GaN and AlN are 8% too narrow, and the other hybrids' 5 to 16% too wide. Oxides' gaps may be further off.", "relaxation_energies": "Missed. 20 were too large by 0.17 eV on average (53% of the measured mean), as an offset and not a factor, and the other hybrids' were larger still. In GaN about 0.07 eV of that comes from how the measured ones are defined. Changes within a host were good to 28%, and those over 0.1 eV had the right sign in 96% of pairs. Ten phonon energies were 37% too low, largely as they leave out the ions beyond the cell.", "light": "Missed. All 16 energies were too low, by 0.45 eV on average (17%; DD-r²SCAN's missed by 12% and HISS's by 11%) and by up to 1.3 in ZnO, though changes over 0.2 eV within a host all had the right sign. Ten widths in GaN were within 11% on average, but their order was unreliable.", "cross_sections": "Missed badly. 30 of 44 got a value. The 16 that release under three times their relaxation energy were off by a median factor of 10, and by up to 10⁵. The other 14 were off by a median factor of about 6,000, and by up to 10¹⁰ or more, nearly all too low, as were all 7 at attractive centres.", "barriers": "Missed. The cross-sections' own had a value for only 11, which missed by 0.02 eV on average, or as much as their size. Of the 16 classical barriers on the curves, 8 were under 0.1 eV, and the rest were 0.12 to 2.3 eV. So a high barrier or a small cross-section here doesn't show that the real capture is slow."}, "known_error": "A random sample, of 69 levels of 25 defects, was repeated in HSE06 in a cell about twice as large, at one k-point. In gaps over 2 eV the levels moved by 0.3% of the gap on average, the relaxation energies by 1.5% of their mean and the barriers by 5% of theirs. In narrower gaps those were 1.3%, 7% and 27%, the last mostly in a few cases. Cross-sections typically moved under twofold, but at worst by over 10⁵ (in Ge). By the later, fuller set of those repeats, about one in nine distances between the minima, and one in seven Huang–Rhys factors, moved by 10% or more. Searching 26 crossings in all coordinates changed their barriers by about 20% of their mean, and lowered 5 by over 0.1 eV. In a small cell, VASP's HSE06 repeated 172 sums of the two relaxation energies to 0.3% of their mean in the wider gaps, and to 0.5% in the narrower. In one more it ended in another electronic state, and was 55% higher. A barrier that rests on an extended curve is rough. Searching 47 defects again, with three times the random moves, found a state that was over 0.1 eV lower at 5 of their 154 stable charges (3%), all in oxides.", "definitions": "Q is the mass-weighted distance along the straight line from the higher charge's minimum (x = 0) to the lower's (x = 1). A charge's relaxation energy is its energy at the other's structure above its own minimum. Its phonon energy is from the cell's curvature along Q about that minimum, and its Huang–Rhys factor counts the phonons in its relaxation. A barrier on the curves is the least classical energy at which the two states meet, with the carrier at its band's edge. Tunnelling or a crossing off the line can make a real activation energy far lower, and a repulsive centre's field adds to it. Marcus's is (released − λ)²/4λ, for the mean relaxation energy λ, where the two are within twofold. A capture is inverted if it releases more than the final charge's relaxation energy. Light's energies are vertical ones, between the level and that band's edge. They're given where they lie in the gap and both charges keep the carrier on the defect, and don't show that it glows. A width is at half height, for a Gaussian. It takes one vibration along the line for all those in the cell, and so is narrower than they would give wherever soft and stiff ones both take part. A cross-section is for direct capture by many phonons alone, into one final structure, and is the coefficient over √(3kT/m), with the density-of-states mass. It leaves out capture through excited or hydrogen-like states, other vibrations, Auger capture and light, so a real one can be far larger. The carrier is taken to be in its band, though many oxides trap holes by themselves. A host's atom between the sites, with an empty site beside it, has sometimes just swung aside by about 1 Å, with its bonds whole. A small v is a vacancy.", "band_gap_eV": {"HSE06": 2.08, "DD-r²SCAN": 2.35, "HISS": 2.38, "r²SCAN": 1.81}, "level_above_valence_band_eV": {"HSE06": 0.65, "DD-r²SCAN": 0.82, "HISS": 0.47, "r²SCAN": 0.75}, "distance_between_the_minima_u½Å": {"HSE06": 1.39, "DD-r²SCAN": 1.36, "HISS": 1.5, "r²SCAN": 1.23}, "longest_move_of_an_atom_Å": {"HSE06": 0.06, "DD-r²SCAN": 0.06, "HISS": 0.07, "r²SCAN": 0.05}, "part_of_each_relaxation_energy_from_ions_beyond_the_cell_eV": 0.03, "states": [{"charge": 1, "net_spin_μB": 0, "structure_in_HSE06": "One Ti lies on a 4-fold site of Al, with 4 As at 2.47 Å.", "relaxation_energy_eV": {"HSE06": 0.18, "DD-r²SCAN": 0.18, "HISS": 0.21, "r²SCAN": 0.15}, "phonon_energy_meV": {"HSE06": 26, "DD-r²SCAN": 26, "HISS": 26, "r²SCAN": 26}, "Huang_Rhys_factor": {"HSE06": 6.5, "DD-r²SCAN": 6.3, "HISS": 7.6, "r²SCAN": 5.3}}, {"charge": 0, "net_spin_μB": 1, "structure_in_HSE06": "One Ti lies on a 4-fold site of Al, with 4 As at 2.53 Å.", "relaxation_energy_eV": {"HSE06": 0.18, "DD-r²SCAN": 0.18, "HISS": 0.22, "r²SCAN": 0.15}, "phonon_energy_meV": {"HSE06": 26, "DD-r²SCAN": 26, "HISS": 27, "r²SCAN": 26}, "Huang_Rhys_factor": {"HSE06": 6.5, "DD-r²SCAN": 6.4, "HISS": 7.7, "r²SCAN": 5.3}}], "electron_capture": {"reaction": "Ti_Al(+1) + e⁻ → Ti_Al(0)", "centre": "attractive", "energy_released_eV": {"HSE06": 1.44, "DD-r²SCAN": 1.53, "HISS": 1.91, "r²SCAN": 1.06}, "barrier_on_the_curves_eV": {"DD-r²SCAN": "over 2.5", "HISS": "over 2.5"}, "Marcus's_barrier_eV": {"HSE06": 2.16, "DD-r²SCAN": "over 2.5", "HISS": "over 2.5", "r²SCAN": 1.36}, "emitted_light_eV": {"HSE06": 1.25, "DD-r²SCAN": 1.35, "HISS": 1.69, "r²SCAN": 0.91}, "its_width_at_0_K_eV": {"HSE06": 0.17, "DD-r²SCAN": 0.17, "HISS": 0.19, "r²SCAN": 0.16}, "absorbed_light_that_frees_the_carrier_eV": {"HSE06": 1.62, "DD-r²SCAN": 1.71, "HISS": 2.12, "r²SCAN": 1.21}, "doubts_on_the_cross_section": "In HSE06 the capture releases over three times its relaxation energy, where one vibration gives far too little, and other routes usually take over. The coupling along the line is very weak, as it is where symmetry forbids it, so other vibrations, or a band just past the edge, may carry the capture. An attractive centre often captures much faster through its hydrogen-like states.", "direct_multiphonon_cross_section_at_300_K_cm²": {"HSE06": "under 1e-24", "DD-r²SCAN": "under 1e-24", "HISS": "under 1e-24", "r²SCAN": "under 1e-24"}, "in_HSE06": {"coupling_eV_per_u½Å": 0.0002, "coupling_taken_at": "Ti_Al(0)", "Sommerfeld_factor_at_300_K": 8.8}}, "hole_capture": {"reaction": "Ti_Al(0) + h⁺ → Ti_Al(+1)", "centre": "neutral", "energy_released_eV": {"HSE06": 0.65, "DD-r²SCAN": 0.82, "HISS": 0.47, "r²SCAN": 0.75}, "barrier_on_the_curves_eV": {"HISS": 0.08}, "Marcus's_barrier_eV": {"HSE06": 0.3, "DD-r²SCAN": 0.56, "HISS": 0.07, "r²SCAN": 0.58}, "emitted_light_eV": {"HSE06": 0.47, "DD-r²SCAN": 0.64, "HISS": 0.26, "r²SCAN": 0.6}, "its_width_at_0_K_eV": {"HSE06": 0.17, "DD-r²SCAN": 0.17, "HISS": 0.18, "r²SCAN": 0.16}, "absorbed_light_that_frees_the_carrier_eV": {"HSE06": 0.83, "DD-r²SCAN": 1.0, "HISS": 0.69, "r²SCAN": 0.9}, "doubts_on_the_cross_section": "In HSE06 the capture releases over three times its relaxation energy, where one vibration gives far too little, and other routes usually take over. The coupling along the line is very weak, as it is where symmetry forbids it, so other vibrations, or a band just past the edge, may carry the capture.", "direct_multiphonon_cross_section_at_300_K_cm²": {"HSE06": 2.2e-21, "DD-r²SCAN": 7.8e-24, "HISS": 2.9e-19, "r²SCAN": 1e-23}, "its_range_among_the_hybrids_in_decades": 4.6, "in_HSE06": {"coupling_eV_per_u½Å": 0.0006, "coupling_taken_at": "Ti_Al(0)", "Sommerfeld_factor_at_300_K": 1.0, "coefficient_at_300_K_cm³_per_s": 2.7e-14, "cross_section_cm²": {"150 K": 2.5e-22, "450 K": 1.2e-20}, "its_activation_energy_near_300_K_eV": 0.1}}, "agreement_between_methods": {"the_level_lies": {"in the gap's lower half": "HSE06, DD-r²SCAN, HISS and r²SCAN"}, "the_lower_barrier_on_the_curves_is": {"the hole's": "HSE06, DD-r²SCAN, HISS and r²SCAN"}, "the_electron's_capture_is": {"inverted": "HSE06, DD-r²SCAN, HISS and r²SCAN"}, "the_hole's_capture_is": {"inverted": "HSE06, DD-r²SCAN, HISS and r²SCAN"}, "range_of_λ_among_the_hybrids_as_percent_of_its_mean": 18}, "atoms_in_HSE06": {"orbital_that_takes_the_carrier": "By Löwdin's projections at x = 0.5 and one k-point, which can make like atoms differ, it has 86% on Ti1 (mostly d), and 1% on the half of the atoms that is furthest from the defect.", "bonds_and_near_distances_that_change_most_Å_from_+1_to_0": ["As1–Ti1 2.472 → 2.526", "As3–Ti1 2.472 → 2.526", "As4–Ti1 2.472 → 2.526", "As2–Ti1 2.472 → 2.526", "Al1–As1 2.495 → 2.451", "Al2–As2 2.495 → 2.451"], "columns": "atom | place at x = 0, in Å from the defect's middle | move to x = 1, in Å | moments at x = 0 and 1, in μB | Bader charges likewise", "nearest_atoms": ["Ti1 | 0.00 0.00 0.00 | 0.00 0.00 0.00 | 0.00 0.94 | 1.60 1.51", "As1 | -1.43 -1.43 1.43 | -0.02 -0.02 0.05 | 0.00 0.01 | -1.81 -1.93", "As2 | -1.43 1.43 -1.43 | -0.02 0.02 -0.05 | 0.00 0.01 | -1.81 -1.93", "As3 | 1.43 -1.43 -1.43 | 0.02 -0.02 -0.05 | 0.00 0.01 | -1.81 -1.93", "As4 | 1.43 1.43 1.43 | 0.02 0.02 0.05 | 0.00 0.01 | -1.82 -1.93", "Al1 | 0.03 -2.86 2.86 | -0.03 0.00 0.00 | 0.00 0.01 | 2.07 2.07", "Al2 | 0.03 2.86 -2.86 | -0.03 0.00 0.00 | 0.00 0.01 | 2.07 2.07"]}, "curves_in_HSE06": {"columns": "x | Q in u½Å | the cell's energy in eV above its own minimum, of Ti_Al(+1) | of Ti_Al(0). Brackets mark a point that the curve leaves out, as one charge's electrons are changing their state there or before it, and a dash one that wasn't obtained.", "points": ["-4.03 | -5.59 | 2.608 | 3.897", "-2.98 | -4.13 | 1.406 | 2.436", "-1.97 | -2.73 | 0.604 | 1.352", "-0.96 | -1.33 | 0.142 | 0.590", "0.00 | 0.00 | 0.000 | 0.154", "0.25 | 0.35 | 0.010 | 0.087", "0.50 | 0.69 | 0.038 | 0.039", "0.75 | 1.04 | 0.086 | 0.010", "1.00 | 1.39 | 0.152 | 0.000", "1.95 | 2.71 | 0.578 | 0.141", "2.97 | 4.11 | 1.326 | 0.602", "3.99 | 5.54 | 2.396 | 1.403", "5.06 | 7.02 | 3.848 | 2.604"]}, "host_crystal": {"primitive_cell_Å": ["2.8394 -2.8394 0.0000", "-2.8394 0.0000 -2.8393", "2.8394 2.8394 0.0000"], "supercell_matrix": [[-3, -6, -3], [-3, 0, 3], [-3, 0, -3]], "nearest_image_Å": 17, "means_over_directions_in_r²SCAN": {"optical_permittivity": 8.26, "static_permittivity": 10.3, "mean_longitudinal_optical_phonon_meV": 49}, "masses_of_one_band_and_valley_in_HSE06": {"electron": {"density_of_states": 0.35, "harmonic_mean": 0.31}, "hole": {"density_of_states": 0.94, "harmonic_mean": 0.25}}}, "run_times": ["HSE06 relaxation and search for lower electronic states in our DFT code, 3 runs (216 atoms): 32 to 55 s each on one H100.", "HSE06 in our DFT code: both charges' relaxations, the points of both curves, and the searches for lower electronic states (216 atoms): 464 s on one H100.", "HSE06 relaxation of the perfect supercell, and band edges in the primitive cell, in our DFT code (216 atoms): 17 s on one H100.", "HSE06 electron–phonon couplings with the band edges in our DFT code (216 atoms): 238 s on one H100.", "DD-r²SCAN in our DFT code: both charges' relaxations, the points of both curves, and the searches for lower electronic states (216 atoms): 566 s on one H100.", "DD-r²SCAN relaxation of the perfect supercell, and band edges in the primitive cell, in our DFT code (216 atoms): 24 s on one H100.", "HISS in our DFT code: both charges' relaxations, the points of both curves, and the searches for lower electronic states (216 atoms): 489 s on one H100.", "HISS relaxation of the perfect supercell, and band edges in the primitive cell, in our DFT code (216 atoms): 24 s on one H100.", "r²SCAN in our DFT code: both charges' relaxations, the points of both curves, and the searches for lower electronic states (216 atoms): 3,386 s on 32 vCPUs (AMD EPYC 9755).", "r²SCAN relaxation of the perfect supercell, and band edges in the primitive cell, in our DFT code (216 atoms): 75 s on 32 vCPUs (Intel Xeon)."]}